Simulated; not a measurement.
{"formula": "Cs3Sb2Cl9", "space_group": "P-3m1", "property": "band gap under pressure", "method": {"name": "r²SCAN+rVV10, from cells of slightly less and more volume with the shape and atoms relaxed, at 0 K", "program": "dft", "known_error": "In our tests of r²SCAN on nine mostly stiff crystals without moments, the gap's dE/d ln V was on average 1.0 eV from the measured one and its dE/dP 7 meV per GPa, though a soft crystal's error per GPa can be many times that."}, "notes": ["The slopes leave out spin–orbit coupling, which can change them.", "The remaining notes are on the crystal's structure and ground state.", "The gap of a halide in r²SCAN+rVV10 is typically 25 to 35% too narrow, by our tests.", "With spin–orbit coupling a gap in r²SCAN+rVV10 is usually too narrow, so it needn't be nearer the real one than the gap without."], "structure": {"cell": {"a": 7.497, "c": 9.232}, "sites": [["Cs", "1a", 0, 0, 0], ["Cs", "2d", "1/3", "2/3", 0.3311], ["Sb", "2d", "1/3", "2/3", 0.8094], ["Cl", "3e", 0.5, 0, 0], ["Cl", "6i", 0.1714, 0.8286, 0.6611]], "relaxed_in": "r²SCAN+rVV10", "starting_structure": "a measured one from the Crystallography Open Database"}, "values": {"gap_slope_with_pressure_meV_per_GPa": -98.2, "gap_slope_with_log_volume_eV": 1.54, "least_direct_gap_slope_with_log_volume_eV": 2.08, "hydrostatic_bulk_modulus_GPa": 15.7}, "ground_state": {"method": "r²SCAN+rVV10", "program": "dft", "energy_above_hull_meV_per_atom": 0, "band_gap_eV": 2.44, "band_gap_with_spin_orbit_eV": 2.18, "magnetic_order": "none"}, "notes_on_the_results": {"notes": ["With 2% less and more volume (steps of 0.02 in ln V), and the shape and atoms relaxed, the pressure changes by +0.33 and −0.30 GPa, which is a bulk modulus of 15.7 GPa. Each 1% of volume changes a by 0.39% and c by 0.23%.", "The r²SCAN+rVV10 gap changes by −31 meV when squeezed and by +31 meV when stretched, so dE/d ln V is 1.54 eV and dE/dP is −98.2 meV per GPa.", "The least direct gap changes by −41 meV when squeezed and by +42 meV when stretched, so its dE/d ln V is 2.08 eV and its dE/dP is −132.9 meV per GPa.", "The remaining notes are on the crystal's structure and ground state.", "The crystal's relaxation began in space group P321 with 14 atoms in the primitive cell, and ended within 0.03 Å of the higher symmetry of space group P-3m1."]}, "run_times": {"this_property": ["r²SCAN+rVV10 relaxation in a fixed cell, 5 runs (14 atoms, 100 k-points): from 9 s (1 step) to 21 s (6 steps) on 16 vCPUs, summing to 71 s.", "r²SCAN+rVV10 single point with band energies, 3 runs (14 atoms, 18 k-points, bands at 21 k-points): 31 to 39 s each on 4 vCPUs (Intel Xeon), summing to 1.7 min.", "Together these used 26 vCPU-minutes."]}}